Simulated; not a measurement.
{"formula": "La3Au3Sb4", "space_group": "I-43d", "property": "vacancy", "of": {"defect": "Au vacancy", "charge": 0}, "method": {"name": "r²SCAN+rVV10 supercell, relaxed in a fixed cell", "program": "dft", "known_error": "In 25 pure metals the vacancy's energy was 0.3 eV from the measured one on average and up to 1.1 eV off, and five vacancies other than O's in compounds with a gap were 0.2 to 1.1 eV too low; no alloy or metallic compound was checked, and of magnetic compounds only two oxides, whose O vacancies were 0.3 and 0.9 eV too high."}, "notes": ["It is in a supercell of 60 atoms that repeats every 10.2 Å.", "In the compound the chemical potential of Au is at most its element's, and wherever it is lower, the vacancy costs less by as much.", "This functional tends to spread holes that may really be localised, with a distortion and a deep level, and no starting structure was made to localise a single one.", "Only the neutral defect was calculated, though in a crystal with a gap a charged one may cost less.", "The values leave out spin–orbit coupling.", "The remaining notes are on the crystal's structure and ground state.", "Without spin–orbit coupling, a narrow gap in r²SCAN+rVV10 of a compound of Sb, Te, Hg or Tl can be too wide as well as too narrow.", "With spin–orbit coupling a gap in r²SCAN+rVV10 is usually too narrow, so it needn't be nearer the real one than the gap without."], "caution": "The crystal's structure or ground state is in some doubt; see the notes after the results.", "values": {"formation_energy_with_its_atom_put_in_its_element_eV": 1.04, "the_same_with_no_atom_moved_eV": 1.35, "element_as": "fcc Au (space group Fm-3m)", "change_of_net_moment_muB": null}, "structure": {"cell": {"a": 10.158}, "sites": [["La", "12a", 0.375, 0, 0.25], ["Au", "12b", 0.875, 0, 0.25], ["Sb", "16c", 0.0846, 0.0846, 0.0846]], "relaxed_in": "r²SCAN+rVV10", "starting_structure": "a calculated one from the Materials Project"}, "ground_state": {"method": "r²SCAN+rVV10", "program": "dft", "energy_above_hull_meV_per_atom": 0, "magnetic_order": "none"}, "notes_on_the_results": {"notes": ["Relaxing moves the nearest atoms: 4 Sb by 0.04 Å inwards; 4 La by 0.17 Å inwards.", "It has no moment in this cell, where both spins share an odd number of electrons equally, though a lone vacancy would have at least one unpaired. The crystal's gap in r²SCAN+rVV10 is 0.75 eV, and the vacancy leaves 1.0 holes in the valence band or near it.", "A learned potential (PET-OMat) gave DFT its first guess, and found no other low minimum by pushing the atoms around this vacancy.", "The remaining notes are on the crystal's structure and ground state.", "The ground state's band edges weren't searched for again with spin–orbit coupling, so its gap with that may be too wide."]}, "run_times": {"this_property": ["The learned potential PET-OMat, relaxations of a supercell with a vacancy (59 atoms, 1 defect position): 19 s on 16 vCPUs (AMD EPYC).", "r²SCAN+rVV10 relaxation in a fixed cell, 2 runs (9 k-points, 4 steps): 23 s (59 atoms) and 23 s (60 atoms) on 16 vCPUs (AMD EPYC).", "r²SCAN+rVV10 single point, 4 runs (59 atoms): from 29 s to 76 s (both of those: 9 k-points, spin-polarised) on 16 vCPUs, summing to 2.9 min.", "r²SCAN+rVV10 single point (20 atoms, 96 k-points): 32 s on 4 vCPUs (AMD EPYC).", "Together these used 66 vCPU-minutes.", "Its runs, timed or not, include those on the perfect crystal, but not any shared ones behind its element's energy."]}}